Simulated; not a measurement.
{"property": "capture of carriers at a defect's level", "host": "Hf₀.₅Zr₀.₅O₂ in hafnia's polar orthorhombic form, with Hf and Zr in alternate (001) planes", "formula": "HfZrO4", "space_group": "Pc", "defect": "an interstitial N", "symbol": "N_i", "level": "(+2/+1)", "series": ["Capture at the levels of N_i in Hf₀.₅Zr₀.₅O₂ in hafnia's polar orthorhombic form, with Hf and Zr in alternate (001) planes", "Capture at the (+2/+1) level of N_i in Hf₀.₅Zr₀.₅O₂ in hafnia's polar orthorhombic form, with Hf and Zr in alternate (001) planes, alone and with a neighbouring defect", "Capture at the (+2/+1) level of interstitials in Hf₀.₅Zr₀.₅O₂ in hafnia's polar orthorhombic form, with Hf and Zr in alternate (001) planes", "Capture at the (+2/+1) level of interstitial N, in several hosts"], "method": "Every value is calculated by DFT, and not measured, in our plane-wave PAW DFT code. Each is under its method's name: the screened hybrid HSE06; DD-r²SCAN, which is r²SCAN with a share of 1/ε∞ = 0.205 of unscreened exact exchange; the middle-range hybrid HISS; or plain r²SCAN, whose gap is too narrow. The cell has 144 sites, on r²SCAN's lattice, with one mean-value k-point and smooth cutoffs centred on 510 eV (HSE06 and HISS) and 540 eV (DD-r²SCAN and r²SCAN). Each charge's start came from a search of many sites, shapes and spins in r²SCAN and HSE06. HSE06 relaxed those starts. To find two states that a downhill path joins, one charge's structure is then given the other charge and relaxed. Each method relaxed both states at those spins, and followed each along the line through the minima, with closed shells kept unpolarised. Lower electronic states were searched for at both minima's structures, and not at the other points. The points take a looser SCF tolerance than the default, which moved a test's energy by under 0.2 meV. Where the carrier leaves its orbital on the defect, the difference of the two curves is extended as a straight line. Levels have Kumagai and Oba's correction (Phys. Rev. B 89, 195205), and count from that method's own band edges. The ions beyond the cell are added, as a second vibration that a point charge displaces, to the relaxation energies, Huang–Rhys factors, light, barriers and cross-sections. Cross-sections follow Alkauskas, Yan and Van de Walle (Phys. Rev. B 90, 075202), on each method's anharmonic curves. All take HSE06's electron–phonon coupling with the bands within 26 meV of the edge, uncorrected for the cell's charge, and a point charge's Sommerfeld factor at HSE06's harmonic mean mass. That analysis is by our own code. There is no spin–orbit coupling, dispersion term, vibrational entropy or narrowing of the gap by vibrations.", "lab_check": {"result": "This kind missed most of the marks that were set before it was compared with measurements. Only its levels passed. The figures are HSE06's, mostly for Si, Ge and GaN, and no gate oxide or silicon nitride was checked.", "levels": "Passed in HSE06 and DD-r²SCAN, and missed in the other two. 55 of 57 were found, and missed by 0.13 eV on average (10% of the gap), and by up to 0.67. DD-r²SCAN's missed by 0.13, HISS's by 0.18 and r²SCAN's by 0.28. Differences within a host missed by 0.14 eV, which is 90% of their mean size, though those over 0.2 eV had the right sign in 93% of pairs. The only three in oxides (Ga₂O₃ and ZnO) were all about 0.4 eV too shallow (34 to 71% of their depth). HSE06's gaps of GaN and AlN are 8% too narrow, and the other hybrids' 5 to 16% too wide. Oxides' gaps may be further off.", "relaxation_energies": "Missed. 20 were too large by 0.17 eV on average (53% of the measured mean), as an offset and not a factor, and the other hybrids' were larger still. In GaN about 0.07 eV of that comes from how the measured ones are defined. Changes within a host were good to 28%, and those over 0.1 eV had the right sign in 96% of pairs. Ten phonon energies were 37% too low, largely as they leave out the ions beyond the cell.", "light": "Missed. All 16 energies were too low, by 0.45 eV on average (17%; DD-r²SCAN's missed by 12% and HISS's by 11%) and by up to 1.3 in ZnO, though changes over 0.2 eV within a host all had the right sign. Ten widths in GaN were within 11% on average, but their order was unreliable.", "cross_sections": "Missed badly. 30 of 44 got a value. The 16 that release under three times their relaxation energy were off by a median factor of 10, and by up to 10⁵. The other 14 were off by a median factor of about 6,000, and by up to 10¹⁰ or more, nearly all too low, as were all 7 at attractive centres.", "barriers": "Missed. The cross-sections' own had a value for only 11, which missed by 0.02 eV on average, or as much as their size. Of the 16 classical barriers on the curves, 8 were under 0.1 eV, and the rest were 0.12 to 2.3 eV. So a high barrier or a small cross-section here doesn't show that the real capture is slow."}, "known_error": "A random sample, of 69 levels of 25 defects, was repeated in HSE06 in a cell about twice as large, at one k-point. In gaps over 2 eV the levels moved by 0.3% of the gap on average, the relaxation energies by 1.5% of their mean and the barriers by 5% of theirs. In narrower gaps those were 1.3%, 7% and 27%, the last mostly in a few cases. Cross-sections typically moved under twofold, but at worst by over 10⁵ (in Ge). By the later, fuller set of those repeats, about one in nine distances between the minima, and one in seven Huang–Rhys factors, moved by 10% or more. Searching 26 crossings in all coordinates changed their barriers by about 20% of their mean, and lowered 5 by over 0.1 eV. In a small cell, VASP's HSE06 repeated 172 sums of the two relaxation energies to 0.3% of their mean in the wider gaps, and to 0.5% in the narrower. In one more it ended in another electronic state, and was 55% higher. A barrier that rests on an extended curve is rough. Searching 47 defects again, with three times the random moves, found a state that was over 0.1 eV lower at 5 of their 154 stable charges (3%), all in oxides.", "definitions": "Q is the mass-weighted distance along the straight line from the higher charge's minimum (x = 0) to the lower's (x = 1). A charge's relaxation energy is its energy at the other's structure above its own minimum. Its phonon energy is from the cell's curvature along Q about that minimum, and its Huang–Rhys factor counts the phonons in its relaxation. A barrier on the curves is the least classical energy at which the two states meet, with the carrier at its band's edge. Tunnelling or a crossing off the line can make a real activation energy far lower, and a repulsive centre's field adds to it. Marcus's is (released − λ)²/4λ, for the mean relaxation energy λ, where the two are within twofold. A capture is inverted if it releases more than the final charge's relaxation energy. Light's energies are vertical ones, between the level and that band's edge. They're given where they lie in the gap and both charges keep the carrier on the defect, and don't show that it glows. A width is at half height, for a Gaussian. It takes one vibration along the line for all those in the cell, and so is narrower than they would give wherever soft and stiff ones both take part. A cross-section is for direct capture by many phonons alone, into one final structure, and is the coefficient over √(3kT/m), with the density-of-states mass. It leaves out capture through excited or hydrogen-like states, other vibrations, Auger capture and light, so a real one can be far larger. The carrier is taken to be in its band, though many oxides trap holes by themselves. A host's atom between the sites, with an empty site beside it, has sometimes just swung aside by about 1 Å, with its bonds whole. A small v is a vacancy.", "notes_with_values_in_HSE06_unless_they_name_another_method": ["In this host HSE06 traps a hole with no defect, about 0.35 eV from its band's edge. So a defect binds one only by as much as its level is deeper than that.", "Some of these results are doubtful; see the notes after them."], "band_gap_eV": {"HSE06": 5.62, "DD-r²SCAN": 6.33, "HISS": 6.49, "r²SCAN": 4.47}, "level_above_valence_band_eV": {"HSE06": 1.56, "DD-r²SCAN": 1.92, "HISS": 2.12, "r²SCAN": 0.79}, "distance_between_the_minima_u½Å": {"HSE06": 2.66, "DD-r²SCAN": 2.68, "HISS": 2.74, "r²SCAN": 2.49}, "longest_move_of_an_atom_Å": {"HSE06": 0.25, "DD-r²SCAN": 0.26, "HISS": 0.26, "r²SCAN": 0.25}, "part_of_each_relaxation_energy_from_ions_beyond_the_cell_eV": 0.29, "states": [{"charge": 2, "net_spin_μB": 1, "structure_in_HSE06": "One N lies between the sites, with 2 O at 1.30 to 1.37 Å, 1 Zr at 2.16 Å and 1 Hf at 2.37 Å. Of the host's other atoms, these have drawn together: O–Zr from 3.45 to 2.74 Å. Of the host's other atoms, these have drawn apart: Zr–O from 2.16 to 3.06 Å.", "relaxation_is_a_rough_one_from_an_extended_curve_in": "r²SCAN", "relaxation_energy_eV": {"HSE06": 1.47, "DD-r²SCAN": 1.54, "HISS": 1.65, "r²SCAN": 1.26}, "phonon_energy_meV": {"HSE06": 35, "DD-r²SCAN": 35, "HISS": 35, "r²SCAN": 36}, "Huang_Rhys_factor": {"HSE06": 38.0, "DD-r²SCAN": 39.0, "HISS": 42.0, "r²SCAN": 31.0}}, {"charge": 1, "net_spin_μB": 0, "structure_in_HSE06": "One N lies between the sites, with 2 O at 1.40 to 1.46 Å, 1 Hf at 2.09 Å and 1 Zr at 2.18 Å. Of the host's other atoms, these have drawn together: O–Zr from 3.45 to 2.63 Å. Of the host's other atoms, these have drawn apart: Zr–O from 2.16 to 3.01 Å.", "relaxation_energy_eV": {"HSE06": 1.77, "DD-r²SCAN": 1.85, "HISS": 1.94, "r²SCAN": 1.62}, "phonon_energy_meV": {"HSE06": 47, "DD-r²SCAN": 48, "HISS": 49, "r²SCAN": 46}, "Huang_Rhys_factor": {"HSE06": 35.0, "DD-r²SCAN": 36.0, "HISS": 37.0, "r²SCAN": 32.0}}], "electron_capture": {"reaction": "N_i(+2) + e⁻ → N_i(+1)", "centre": "attractive", "energy_released_eV": {"HSE06": 4.06, "DD-r²SCAN": 4.41, "HISS": 4.38, "r²SCAN": 3.68}, "barrier_rests_on_an_extended_curve_in": "HSE06, DD-r²SCAN and HISS", "Marcus's_barrier_eV": {"HSE06": 0.92, "DD-r²SCAN": 1.09, "HISS": 0.93, "r²SCAN": 0.88}, "emitted_light_eV": {"HSE06": 2.29, "DD-r²SCAN": 2.57, "HISS": 2.44, "r²SCAN": 2.07}, "its_width_at_0_K_eV": {"HSE06": 0.66, "DD-r²SCAN": 0.67, "HISS": 0.68, "r²SCAN": 0.64}, "absorbed_light_that_frees_the_carrier_eV": {"HSE06": 5.53, "DD-r²SCAN": 5.95, "HISS": 6.03}, "doubts_on_the_cross_section": "An attractive centre often captures much faster through its hydrogen-like states.", "direct_multiphonon_cross_section_at_300_K_cm²": {"HSE06": 6.1e-22, "DD-r²SCAN": 6.5e-24, "HISS": 9.1e-23, "r²SCAN": 1.4e-20}, "its_range_among_the_hybrids_in_decades": 2.0, "in_HSE06": {"coupling_eV_per_u½Å": 0.037, "coupling_taken_at": "N_i(+1)", "Sommerfeld_factor_at_300_K": 18.0, "coefficient_at_300_K_cm³_per_s": 5.3e-15, "cross_section_cm²": {"150 K": 2.7e-23, "450 K": 1.4e-20}, "its_activation_energy_near_300_K_eV": 0.18}}, "hole_capture": {"reaction": "N_i(+1) + h⁺ → N_i(+2)", "centre": "repulsive", "energy_released_eV": {"HSE06": 1.56, "DD-r²SCAN": 1.92, "HISS": 2.12, "r²SCAN": 0.79}, "barrier_rests_on_an_extended_curve_in": "HSE06, DD-r²SCAN and r²SCAN", "barrier_on_the_curves_eV": {"HSE06": 0.0, "DD-r²SCAN": 0.03, "HISS": 0.05, "r²SCAN": 0.06}, "Marcus's_barrier_eV": {"HSE06": 0.0, "DD-r²SCAN": 0.01, "HISS": 0.01, "r²SCAN": 0.07}, "emitted_light_eV": {"HSE06": 0.09, "DD-r²SCAN": 0.38, "HISS": 0.47}, "absorbed_light_that_frees_the_carrier_eV": {"HSE06": 3.33, "DD-r²SCAN": 3.77, "HISS": 4.06, "r²SCAN": 2.4}, "direct_multiphonon_cross_section_at_300_K_cm²": {"HSE06": 6e-16, "DD-r²SCAN": 2.9e-16, "HISS": 2.2e-16, "r²SCAN": 8.3e-17}, "its_range_among_the_hybrids_in_decades": 0.4, "in_HSE06": {"coupling_eV_per_u½Å": 0.042, "coupling_taken_at": "N_i(+2)", "Sommerfeld_factor_at_300_K": 0.016, "coefficient_at_300_K_cm³_per_s": 4.4e-09, "cross_section_cm²": {"150 K": 2e-16, "450 K": 9e-16}, "its_activation_energy_near_300_K_eV": 0.03}}, "agreement_between_methods": {"the_level_lies": {"in the gap's lower half": "HSE06, DD-r²SCAN, HISS and r²SCAN"}, "the_lower_barrier_on_the_curves_is": {"the hole's": "HSE06, DD-r²SCAN, HISS and r²SCAN"}, "the_electron's_capture_is": {"inverted": "HSE06, DD-r²SCAN, HISS and r²SCAN"}, "the_hole's_capture_is": {"inverted": "HSE06, DD-r²SCAN and HISS", "not inverted": "r²SCAN"}, "range_of_λ_among_the_hybrids_as_percent_of_its_mean": 10}, "atoms_in_HSE06": {"orbital_that_takes_the_carrier": "By Löwdin's projections at x = 0.5 and one k-point, which can make like atoms differ, it has 44% on N1 (mostly p), 18% on O1 (mostly p), 10% on O2 (mostly p) and 9% on Hf1 (mostly d), and 1% on the half of the atoms that is furthest from the defect.", "bonds_and_near_distances_that_change_most_Å_from_+2_to_+1": ["Hf1–N1 2.367 → 2.091", "O1–Zr3 2.740 → 2.633", "Zr2–O2 2.544 → 2.438", "O1–N1 1.298 → 1.396", "O2–N1 1.365 → 1.462", "O2–Hf2 2.250 → 2.164"], "columns": "atom | place at x = 0, in Å from the defect's middle | move to x = 1, in Å | moments at x = 0 and 1, in μB | Bader charges likewise", "nearest_atoms": ["N1 | 0.00 0.00 0.00 | -0.06 0.24 -0.06 | 0.50 0.00 | 0.14 -0.23", "O1 | -0.79 -0.06 1.03 | 0.03 -0.09 0.06 | 0.20 0.00 | -0.79 -0.91", "O2 | 1.25 0.42 0.35 | 0.09 -0.01 -0.05 | 0.12 0.00 | -0.88 -0.96", "Zr1 | -0.34 -1.19 -1.78 | 0.03 0.04 0.06 | 0.01 0.00 | 2.70 2.70", "O3 | 1.01 -2.11 -0.30 | -0.02 0.01 0.02 | 0.03 0.00 | -1.36 -1.38", "Hf1 | -0.10 1.99 1.28 | -0.03 -0.11 -0.05 | 0.04 0.00 | 2.72 2.69", "O4 | 0.55 0.58 -2.36 | 0.03 -0.02 -0.06 | 0.02 0.00 | -1.35 -1.34", "Hf2 | 2.62 -1.22 1.07 | -0.03 0.02 -0.01 | 0.02 0.00 | 2.76 2.77", "Zr2 | 2.26 1.69 -1.61 | -0.02 -0.01 0.03 | 0.00 0.00 | 2.74 2.74", "Zr3 | -0.45 -1.01 3.58 | 0.00 0.00 -0.02 | 0.01 0.00 | 2.76 2.75"]}, "curves_in_HSE06": {"columns": "x | Q in u½Å | the cell's energy in eV above its own minimum, of N_i(+2) | of N_i(+1). Brackets mark a point that the curve leaves out, as one charge's electrons are changing their state there or before it, and a dash one that wasn't obtained.", "points": ["-1.67 | -4.44 | 2.650 | –", "-1.26 | -3.34 | 1.431 | (4.937)", "-0.80 | -2.13 | 0.583 | 3.668", "-0.36 | -0.95 | 0.121 | 2.432", "0.00 | 0.00 | 0.000 | 1.483", "0.25 | 0.66 | 0.067 | 0.896", "0.50 | 1.33 | 0.281 | 0.424", "0.75 | 1.99 | 0.655 | 0.112", "1.00 | 2.66 | 1.186 | 0.000", "1.28 | 3.41 | (1.881) | 0.157", "1.55 | 4.12 | – | 0.611", "1.82 | 4.85 | – | 1.406", "2.11 | 5.61 | – | 2.600"]}, "host_crystal": {"primitive_cell_Å": ["0.0000 5.0511 0.0000", "-0.0077 0.0000 5.0781", "5.2654 0.0000 -0.0080"], "supercell_matrix": [[-2, 1, -1], [1, -2, -1], [-1, -2, 1]], "nearest_image_Å": 12.5, "means_over_directions_in_r²SCAN": {"optical_permittivity": 4.88, "static_permittivity": 23.6, "mean_longitudinal_optical_phonon_meV": 83}, "masses_of_one_band_and_valley_in_HSE06": {"electron": {"density_of_states": 1.8, "harmonic_mean": 1.8}, "hole": {"density_of_states": 2.5, "harmonic_mean": 1.7}}}, "notes_on_the_results": {"notes_with_values_in_HSE06_unless_they_name_another_method": ["This N_i(+1) lies 0.05 eV above the lowest that was found at that charge. The level between the two charges' lowest states is at 1.51 eV from the valence band's edge."]}, "run_times": ["HSE06 relaxation and search for lower electronic states in our DFT code, 3 runs (145 atoms): 28 to 33 s each on one H100.", "HSE06 in our DFT code: both charges' relaxations, the points of both curves, and the searches for lower electronic states (145 atoms): 185 s on one H100.", "HSE06 relaxation of the perfect supercell, and band edges in the primitive cell, in our DFT code (144 atoms): 24 s on one H200.", "HSE06 electron–phonon couplings with the band edges in our DFT code (145 atoms): 139 s on one H100.", "DD-r²SCAN in our DFT code: both charges' relaxations, the points of both curves, and the searches for lower electronic states (145 atoms): 254 s on one H100.", "DD-r²SCAN relaxation of the perfect supercell, and band edges in the primitive cell, in our DFT code (144 atoms): 24 s on one H200.", "HISS in our DFT code: both charges' relaxations, the points of both curves, and the searches for lower electronic states (145 atoms): 265 s on one H100.", "HISS relaxation of the perfect supercell, and band edges in the primitive cell, in our DFT code (144 atoms): 34 s on one H200.", "r²SCAN in our DFT code: both charges' relaxations, the points of both curves, and the searches for lower electronic states (145 atoms): 949 s on 32 vCPUs (AMD EPYC 9755).", "r²SCAN relaxation of the perfect supercell, and band edges in the primitive cell, in our DFT code (144 atoms): 17 s on 32 vCPUs (AMD EPYC)."]}